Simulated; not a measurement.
{"formula": "Hf2TaIr", "space_group": "P4/mmm", "property": "electric field gradients and quadrupole couplings", "method": {"name": "r²SCAN", "program": "dft", "known_error": "These runs use's own PAW data, which differ from the ground state's."}, "notes": ["The gradients are for atoms at rest. Vzz is the tensor's principal value of largest size. A coupling is the size of eQVzz/h, for the isotope's tabulated quadrupole moment Q (Stone, IAEA, INDC(NDS)-0833, 2021).", "Spin–orbit coupling is left out, which can move the gradients at and beside Hf, Ta and Ir. In our tests it moved some heavy elements' by next to nothing, and Bi's in Bi₂Se₃ by over half."], "caution": "Some of these results are doubtful; see the notes after them.", "structure": {"cell": {"a": 3.267, "c": 6.951}, "sites": [["Hf", "2g", 0, 0, 0.2656], ["Ta", "1c", 0.5, 0.5, 0], ["Ir", "1d", 0.5, 0.5, 0.5]], "relaxed_in": "r²SCAN", "starting_structure": "a calculated one from the Alexandria database"}, "values": {"sites": {"Hf": {"Vzz_1e21_V_per_m2": 2.32, "asymmetry": 0.0, "isotope": "177Hf", "quadrupole_coupling_size_MHz": 189, "highest_NQR_line_MHz": 40.6}, "Ta": {"Vzz_1e21_V_per_m2": 25.8, "asymmetry": 0.0, "isotope": "181Ta", "quadrupole_coupling_size_MHz": 1974, "highest_NQR_line_MHz": 423}, "Ir": {"Vzz_1e21_V_per_m2": -18.9, "asymmetry": 0.0, "Vzz_axis": "along c", "isotope": "191Ir", "quadrupole_coupling_size_MHz": 372, "highest_NQR_line_MHz": 186}}}, "ground_state": {"method": "r²SCAN", "program": "dft", "energy_above_hull_meV_per_atom": 113, "magnetic_order": "none"}, "notes_on_the_results": {"notes": ["By Löwdin's projections in the DFT code, Ir's d orbitals hold 8.00 electrons, and dxy + dx²−y² − (dxz + dyz)/2 − dz² is +0.07, with z along the axis of Vzz. These counts move charge from anions to cations, so they compare only between sites with like neighbours, and to about 0.03 electron. A positive imbalance makes Vzz more positive, but uneven p orbitals, which aren't counted, often outweigh it.", "The gradient at Ir is less sure than the known error says.", "At Hf and Ta, a coarser mesh of k-points may change the gradient by up to a quarter, or by 0.04 × 10²¹ V/m² where it is small."]}, "run_times": {"this_property": ["r²SCAN single point with electric field gradients (4 atoms, 13,750 k-points): 4.2 min on 4 vCPUs (Intel Xeon).", "r²SCAN single point with electric field gradients on a coarser k-mesh as a check (4 atoms, 5,184 k-points): 50 s on 4 vCPUs (Intel Xeon).", "r²SCAN single point (4 atoms, 2,800 k-points): 30 s on 4 vCPUs (Intel Xeon).", "Together these used 22 vCPU-minutes."]}}